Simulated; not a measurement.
{"formula": "Cs2ZnMnCl6", "space_group": "Fm-3m", "property": "relaxed structure and formation energy", "method": {"name": "r²SCAN+U+rVV10 (U = 1.7 eV on Mn)", "program": "dft", "known_error": "On oxides and halides with a U in our tests, it missed measured formation enthalpies by 0.03 eV per atom and volumes by 2% on average. Its competing phases and elements may have used any of our builds. Put on one zero, their energies agreed within 0.13 meV per atom in nine of ten, but about one magnetic run in fifty ended in another state."}, "notes": ["A learned potential took the relaxation's first steps, and DFT finished it. No distortion of lower symmetry was looked for, except any that an order of spins or orbitals brings, so the crystal may be unstable against one.", "The hull is built from a list of measured and predicted phases of these elements, in the same method. Most of those were relaxed by a learned potential and then loosely by DFT, which in a few left the potential's cell as it was.", "The energies of the metals with a U, and of O₂, F₂ and Cl₂, each have a shift that is fitted to measured formation enthalpies.", "The formation energy is relative to bcc Cs, hcp Zn, Mn's fitted energy and Cl₂'s fitted energy.", "Our list of phases has no other structure of this formula, so none was compared.", "Its gap is called direct or indirect in the zone of the magnetic cell, which is twice as large as the crystal's primitive cell and folds its bands.", "In our tests on five chlorides and bromides, the gap in r²SCAN with a U was up to 1.5 eV too narrow.", "r²SCAN+U+rVV10 can choose the wrong magnetic order, or give one to a crystal that really has none."], "values": {"formation_energy_eV_per_atom": -1.863, "energy_above_hull_meV_per_atom": 28, "band_gap_eV": 2.64, "gap_is_direct": true, "least_direct_gap_eV": 2.64, "density_g_per_cm3": 3.91, "volume_Å3_per_atom": 25.43, "magnetic_order": "antiferromagnetic", "kind_of_order_is_decided_in_this_method": true, "net_moment_μB_per_formula_unit": 0.0, "dimensions_of_bonding": 3, "is_polar": false, "nearest_neighbours_Å": {"Zn–Cl": 2.48, "Mn–Cl": 2.55, "Cs–Cl": 3.56}, "neighbours": {"Cs": "12 Cl at 3.56 Å [CsCl₁₂ cuboctahedron]", "Zn": "6 Cl at 2.48 Å [ZnCl₆ octahedron]", "Mn": "6 Cl at 2.55 Å [MnCl₆ octahedron]", "Cl": "1 Zn at 2.48 Å, 1 Mn at 2.55 Å (Zn–Cl–Mn 180°) and 4 Cs at 3.56 Å"}, "lowest_mixture_of_other_formulas": [{"formula": "CsMnCl3", "space_group": "R-3m", "share_of_atoms": 0.5, "formation_energy_eV_per_atom": -1.982, "structure_is_from": "the Materials Project"}, {"formula": "CsZnCl3", "space_group": "Pnma", "share_of_atoms": 0.5, "formation_energy_eV_per_atom": -1.8, "structure_is_from": "our own calculations"}], "energy_above_that_mixture_meV_per_atom": 28}, "structure": {"cell": {"a": 10.056}, "sites": [["Cs", "8c", 0.25, 0.25, 0.25], ["Zn", "4a", 0, 0, 0], ["Mn", "4b", 0.5, 0.5, 0.5], ["Cl", "24e", 0.2466, 0, 0]], "relaxed_in": "r²SCAN+U+rVV10 (U = 1.7 eV on Mn)", "before_relaxation": {"source": "a calculated one from the Alexandria database", "space_group": "I4/mmm", "cell": {"a": 7.307, "c": 10.211}, "sites": [["Cs", "4d", 0, 0.5, 0.25], ["Zn", "2a", 0, 0, 0], ["Mn", "2b", 0, 0, 0.5], ["Cl", "4e", 0, 0, 0.2293], ["Cl", "8h", 0.2585, 0.2585, 0]]}}, "notes_on_the_results": {"notes": ["The crystal's relaxation began in space group I4/mmm with 10 atoms in the primitive cell, and ended within 0.03 Å of the higher symmetry of space group Fm-3m.", "Through its 6 Cl, Zn shares corners with 6 Mn. Through its 6 Cl, Mn shares corners with 6 Zn. That count leaves out Cs.", "Occupations of the d shells' natural orbitals, out of 1 for each spin, with U = 1.7 eV on Mn: Mn, majority 1.00 × 3, 0.99 × 2 and minority 0.09 × 2, 0.03 × 3."]}, "run_times": {"relaxation_and_ground_state": ["The learned potential PET-OMat, first guess at the structure, which DFT may not use (10 atoms): 7 s on 4 vCPUs (Intel Xeon).", "r²SCAN+U+rVV10 single point, 5 runs (spin-polarised): from 6 s (10 atoms, 3×3×3 k-mesh, light settings) to 12 s (20 atoms, 16 k-points, light settings) on 4 vCPUs (Intel Xeon), summing to 48 s.", "r²SCAN+U+rVV10 single point (20 atoms, 16 k-points, spin-polarised, light settings): 8 s on 16 vCPUs (Intel Xeon).", "r²SCAN+U+rVV10 relaxation, 5 runs (spin-polarised): from 9 s (10 atoms, 75 k-points, 6 steps) to 19 s (20 atoms, 32 k-points, 6 steps) on 16 vCPUs (Intel Xeon), summing to 68 s.", "r²SCAN+U+rVV10 single point with band energies, 2 runs (20 atoms, 72 k-points, spin-polarised): 19 s (bands at 4 k-points) and 41 s (bands at 42 k-points) on 16 vCPUs.", "Together these used 40 vCPU-minutes."]}}